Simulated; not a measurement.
{"formula": "Tl3LaPu2Te6", "space_group": "C2/m", "property": "magnetic ground state among collinear orders", "method": {"name": "r²SCAN+rVV10", "program": "dft", "known_error": "On compounds of Ce, Yb and the actinides in our tests, it told rightly whether a magnet has a net moment or is an antiferromagnet in 29 of 41, and gave moments to 30 of 43 that have no magnetic order."}, "notes": ["The moments are spins alone, and a site's is that within a sphere whose radius is about 0.4 of its atom's shortest bond.", "A label such as Te2 counts that element's sites, in the structure's order.", "The values with spin–orbit coupling rest on a further run, with no atom moved and the spins started along c. All the others leave it out. A small change in an actinide's spin doesn't show that the coupling matters little.", "A partly filled 5f shell has several states in r²SCAN, and a calculation can end in one that is up to 0.1 eV per atom above the lowest, with another gap and another ranking of the magnetic orders.", "The moments on plutonium are the spins alone, without the orbital moment, which opposes the spin and is usually as large or larger. The real moments on plutonium, and their order, may be quite different, or they may vanish. With five 5f electrons plutonium's real moment is about 1 μB at most, and with six it is zero, so a larger spin here doesn't mean a larger real moment.", "With moments on an open 5f shell, the gap in r²SCAN+rVV10 was typically one to two thirds of HSE06's in our tests, both without spin–orbit coupling, which may narrow them."], "caution": "Some of these results are doubtful; see the notes after them.", "structure": {"cell": {"a": 7.866, "b": 13.769, "c": 8.44, "beta": 108.44}, "sites": [["Tl", "2a", 0, 0, 0], ["Tl", "4g", 0, 0.335, 0], ["La", "2d", 0, 0.5, 0.5], ["Pu", "4h", 0, 0.1672, 0.5], ["Te", "4i", 0.2322, 0, 0.719], ["Te", "8j", 0.244, 0.3304, 0.722]], "relaxed_in": "r²SCAN+rVV10", "starting_structure": "a calculated one from the Alexandria database"}, "values": {"magnetic_order": "antiferromagnetic", "kind_of_order_is_decided_in_this_method": true, "net_moment_μB_per_formula_unit": 0.0, "site_moments_μB": {"Pu": [4.98, -4.98], "Te2": [0.05, -0.05]}, "with_spin_orbit": {"sizes_of_spin_moments_μB": {"Pu": 4.8}}, "without_it_on_the_same_k_points": {"sizes_of_spin_moments_μB": {"Pu": 4.98}}}, "ground_state": {"method": "r²SCAN+rVV10", "program": "dft", "energy_above_hull_meV_per_atom": 0}, "notes_on_the_results": {"notes": ["By their coarse meshes of k-points, the list's energies can be several meV off.", "Spins are parallel out to 4.55 Å, and opposed in all of the Pu–Pu pairs at 4.60 Å.", "This is the lowest state found from 12 collinear starts. The list's distances and energies, per Pu, are from rougher runs with fewer k-points, on the structure relaxed from parallel spins. With the two compared states relaxed and with the full k-points, this state lies 4.0 meV per Pu below parallel spins. The order that is lowest in the list ends 3.9 meV per Pu above this one. The list leaves out further states, from −2.3 up.", "The ground state's band edges weren't searched for again with spin–orbit coupling, so its gap with that may be too wide."]}}